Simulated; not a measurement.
{"formula": "C14H14MoO6", "space_group": "P-1", "property": "refractive index and optical absorption", "method": {"name": "r²SCAN+rVV10 by independent particles, moved to HSE06's gap, without excitons, local fields, phonons or spin–orbit coupling", "program": "dft", "known_error": "In our tests on three crystals of molecules or rare-gas atoms the refractive index was 6 to 9% too high, partly because their relaxed cells are denser than the measured ones."}, "notes": ["The onsets rest on HSE06's gap, which is too narrow in such crystals, and leave out excitons, which lower a real edge and so take back much of that error, or reverse it. In our two tests, that gap lay 0.3 and 0.4 eV above the measured edge of absorption.", "Coordinates of k are in the reciprocal axes of the conventional cell.", "The remaining notes are on the crystal's structure and ground state.", "In a crystal of molecules, the gap in r²SCAN+rVV10 was typically 35 to 45% narrower than by G₀W₀ in our tests."], "caution": "Some of these results are doubtful; see the notes after them.", "structure": {"cell": {"a": 7.227, "b": 9.645, "c": 10.385, "alpha": 84.69, "beta": 77.59, "gamma": 74.7}, "sites": [["Mo", "2i", 0.1742, 0.286, 0.2316], ["H", "2i", -0.0165, 0.0765, 0.3822], ["H", "2i", 0.0919, 0.8547, 0.8403], ["H", "2i", 0.0761, 0.3058, 0.7519], ["H", "2i", 0.1061, 0.1185, 0.7342], ["H", "2i", 0.1315, 0.7607, 0.2494], ["H", "2i", 0.2392, 0.0233, 0.4034], ["H", "2i", 0.2638, 0.556, 0.0818], ["H", "2i", 0.3065, 0.517, 0.336], ["H", "2i", 0.3473, 0.0049, 0.155], ["H", "2i", 0.3469, 0.7795, 0.3774], ["H", "2i", 0.4002, 0.8836, 0.8641], ["H", "2i", 0.44, 0.3087, 0.9609], ["H", "2i", 0.4452, 0.1468, 0.6513], ["H", "2i", 0.4181, 0.3254, 0.6996], ["C", "2i", 0.0092, 0.2156, 0.7799], ["C", "2i", 0.012, 0.3226, 0.4051], ["C", "2i", 0.0633, 0.5955, 0.8199], ["C", "2i", 0.0633, 0.1327, 0.1219], ["C", "2i", 0.1236, 0.1419, 0.9779], ["C", "2i", 0.1363, 0.0685, 0.3392], ["C", "2i", 0.1987, 0.0577, 0.2012], ["C", "2i", 0.3408, 0.459, 0.1273], ["C", "2i", 0.3624, 0.4392, 0.2601], ["C", "2i", 0.4361, 0.3281, 0.0622], ["C", "2i", 0.473, 0.2944, 0.2778], ["C", "2i", 0.4677, 0.7755, 0.6006], ["C", "2i", 0.4813, 0.7735, 0.8457], ["C", "2i", 0.4959, 0.2447, 0.6274], ["O", "2i", 0.0328, 0.8038, 0.0787], ["O", "2i", 0.0819, 0.6546, 0.4897], ["O", "2i", 0.2013, 0.5203, 0.8518], ["O", "2i", 0.2905, 0.1073, 0.9147], ["O", "2i", 0.3575, 0.8947, 0.5951], ["O", "2i", 0.4512, 0.3077, 0.5031]], "relaxed_in": "r²SCAN+rVV10", "starting_structure": "a measured one from the Crystallography Open Database"}, "values": {"refractive_index_at_long_wavelengths": 1.83, "electronic_permittivity": 3.34, "refractive_index_at_589_nm": 1.88, "refractive_index_at_589_nm_by_polarisation": {"at 30° from b": 1.79, "at 20° from c": 1.91, "at 41° from a": 1.93}, "birefringence_at_long_wavelengths": 0.127, "birefringence_at_589_nm": 0.136, "abbe_number": 21, "onset_of_direct_absorption_at_1_per_μm_eV": 3.49, "onset_above_band_gap_eV": 0.02, "onset_of_direct_absorption_at_10_per_μm_eV": 4.26, "direct_absorption_at_589_nm_per_μm": 0, "efficiency_of_an_ideal_solar_cell_0.5_μm_thick_by_direct_absorption_percent": 0.7}, "ground_state": {"method": "r²SCAN+rVV10", "program": "dft", "energy_above_hull_meV_per_atom": 267, "magnetic_order": "none"}, "notes_on_the_results": {"notes": ["Every transition is moved up by 0.84 eV, which makes the least direct gap 3.49 eV, as in HSE06. That is also its band gap, to within 0.02 eV.", "The transition across r²SCAN+rVV10's least direct gap, at the zone-boundary point k = (0, 0.5, 0), is weak: its Kane energy 2|p|²/m is 0.04 eV, as a mean over polarisations. The first transition at that point whose mean Kane energy is 1 eV or more lies 1.34 eV higher.", "Some polarisation reaches 1 per μm at 3.49 eV, but from 3.68 to 4.19 eV none does, and only at 4.24 eV do they all. The first polarisation lies at 18° from c and the last at 49° from b, 46° apart. In between, the strongest absorption falls back to 0.00 per μm, at 3.83 eV.", "Up to 10 eV, the mean ε₂, smoothed by 0.1 eV, has 6 peaks, of which the lowest in energy and the most prominent are 0.96 at 4.3 eV, 3.8 at 4.8 eV, 4.4 at 6.6 eV and 3.6 at 7.0 eV.", "A weaker band lies below the main absorption, and the onset at 1 per μm may be either's.", "The remaining notes are on the crystal's structure and ground state.", "Its volume ends 5% smaller than in the measured structure from which it began. The calculation leaves out thermal and zero-point expansion."]}, "run_times": {"this_property": ["HSE06 single point with band energies (70 atoms, 18 k-points, bands at 7 k-points): 56 s on 32 vCPUs (Intel Xeon).", "r²SCAN+rVV10 single point with independent-particle optics (70 atoms, 32 k-points, 297 bands, k·p interpolation between the k-points): 1.7 min on 16 vCPUs (Intel Xeon).", "r²SCAN+rVV10 single point with independent-particle optics (70 atoms, 32 k-points, 1 k-point for the optics, 107 empty bands): 66 s on 16 vCPUs (Intel Xeon).", "Together these used 75 vCPU-minutes."]}}